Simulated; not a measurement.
{"formula": "RuP4", "space_group": "P-1", "property": "spin–orbit splittings at the band edges", "method": {"name": "r²SCAN with spin–orbit coupling", "program": "dft", "known_error": "In our tests on 11 semiconductors with no atom heavier than tellurium, r²SCAN's split-off energies were typically 5% under the measured ones (in Carrier and Wei, arXiv:cond-mat/0403409), while its gaps are usually too narrow, and its spin splittings have had only one test against measurement (Sakano et al., arXiv:1205.3005)."}, "notes": ["The bands, and so the gap, were made self-consistent with spin–orbit coupling, with no atom moved.", "The crystal has an inversion, which with time reversal keeps every level twofold, so no band's spins are split.", "Coordinates of k are in the reciprocal axes of the conventional cell.", "The remaining notes are on the crystal's structure and ground state.", "The gap in r²SCAN is typically 20 to 30% too narrow, by our tests."], "values": {"r²SCAN_gap_without_the_coupling_eV": 1.31, "r²SCAN_gap_with_the_coupling_eV": 1.31, "valence_top_at": "near k = (−0.24, 0.37, 0.23)", "conduction_bottom_at": "near k = (−0.18, 0.07, 0.36)", "valence_spin_splitting_meV": 0, "valence_spin_splitting_coefficient_α_eV_Å": 0, "conduction_spin_splitting_meV": 0, "conduction_spin_splitting_coefficient_α_eV_Å": 0}, "measured": ["Measured: band gap 0.64 eV (h, triclinic, powder, 400 to 550 K, thermal gap, twice the resistivity activation energy, resistivity vs temperature)."], "structure": {"cell": {"a": 4.732, "b": 7.17, "c": 7.548, "alpha": 111.1, "beta": 90.37, "gamma": 100.52}, "sites": [["Ru", "1a", 0, 0, 0], ["Ru", "2i", 0.0587, 0.6265, 0.3291], ["P", "2i", 0.1787, 0.1616, 0.7849], ["P", "2i", 0.2059, 0.7042, 0.876], ["P", "2i", 0.273, 0.4272, 0.4508], ["P", "2i", 0.3409, 0.914, 0.5625], ["P", "2i", 0.3912, 0.1691, 0.2316], ["P", "2i", 0.4016, 0.6318, 0.0993]], "relaxed_in": "r²SCAN", "starting_structure": "a measured one from the Crystallography Open Database"}, "ground_state": {"method": "r²SCAN", "program": "dft", "energy_above_hull_meV_per_atom": 0, "magnetic_order": "none"}, "notes_on_the_results": {"notes": ["Without the coupling, neither edge is a threefold level that lies clear of the other bands, so no split-off energy is given."]}, "run_times": {"this_property": ["r²SCAN+SOC single point with band energies (15 atoms, 45 k-points, with a search for the band edges): 5.8 min on 16 vCPUs (AMD EPYC)."]}}